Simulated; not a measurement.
{"formula": "UPb", "space_group": "I4_1/amd", "property": "magnetic ground state among collinear orders", "method": {"name": "r²SCAN", "program": "dft", "known_error": "On compounds of Ce, Yb and the actinides in our tests, it told rightly whether a magnet has a net moment or is an antiferromagnet in 29 of 41, and gave moments to 30 of 43 that have no magnetic order."}, "notes": ["The moments are spins alone, and a site's is that within a sphere whose radius is about 0.4 of its atom's shortest bond.", "The values with spin–orbit coupling rest on a further run, with no atom moved and the spins started along c. All the others leave it out.", "A real form can lie above another if it is made at high pressure or temperature. DFT can also misrank two forms, as r²SCAN puts rutile above anatase, and hcp Co above bcc.", "A partly filled 5f shell has several states in r²SCAN, and a calculation can end in one that is up to 0.1 eV per atom above the lowest, with another gap and another ranking of the magnetic orders. In our tests, r²SCAN's volumes for metals with moments on uranium ran from 4% too small to 7% too large.", "The moments on uranium are the spins alone, without the orbital moment, which opposes the spin and is usually as large or larger. The real moments on uranium, and their order, may be quite different, and in many such metals they vanish.", "The fillings of the 5f orbitals in these states weren't compared, so some of the difference between them may not be a coupling of the spins.", "DFT can miss strong correlation in the 5f bands of uranium, so the real states at the Fermi level may be quite different.", "r²SCAN can give a metal moments that are too large, or that the real one lacks, and can choose the wrong order."], "caution": "Some of these results are doubtful; see the notes after them.", "structure": {"origin_choice": 2, "cell": {"a": 4.617, "c": 11.023}, "sites": [["U", "4a", 0, 0.75, 0.125], ["Pb", "4b", 0, 0.25, 0.375]], "relaxed_in": "r²SCAN", "starting_structure": "a measured one from the Crystallography Open Database"}, "values": {"magnetic_order": "antiferromagnetic", "kind_of_order_is_decided_in_this_method": true, "net_moment_μB_per_formula_unit": 0.0, "site_moments_μB": {"U": [2.79, -2.79]}, "with_spin_orbit": {"sizes_of_spin_moments_μB": {"U": 2.63}}, "without_it_on_the_same_k_points": {"sizes_of_spin_moments_μB": {"U": 2.78}}, "list_of_orders": [{"order": "the ground state's order (spins opposed in 1/4 of the U–U pairs at 3.59 Å, half at 4.62 Å and 3/4 at 5.85 Å)", "energy_meV_per_magnetic_atom": -29}, {"order": "spins opposed in 1/4 of the U–U pairs at 3.59 Å, half at 4.62 Å and half at 5.85 Å", "energy_meV_per_magnetic_atom": -26}, {"order": "spins opposed in 3/8 of the U–U pairs at 3.59 Å, 1/4 at 4.62 Å and 3/8 at 5.85 Å", "energy_meV_per_magnetic_atom": -7.9}, {"order": "spins opposed in half of the U–U pairs at 3.59 Å, all at 4.62 Å and half at 5.85 Å", "energy_meV_per_magnetic_atom": -5.4}, {"order": "parallel spins", "energy_meV_per_magnetic_atom": 0}, {"order": "spins opposed in all of the U–U pairs at 3.59 Å, none at 4.62 Å and all at 5.85 Å", "energy_meV_per_magnetic_atom": 338}]}, "ground_state": {"method": "r²SCAN", "program": "dft", "energy_above_hull_meV_per_atom": 87}, "notes_on_the_results": {"notes": ["By their coarse meshes of k-points, the list's energies can be several meV off.", "Its volume ends 7% larger than in the measured structure from which it began, which is beyond the usual error.", "The crystal lies 87 meV per atom above another structure of this formula, one built by analogy in space group P4/mmm.", "Spins are opposed in 1/4 of the U–U pairs at 3.59 Å and in half at 4.62 Å. The spins form (101) layers 1.1 to 3.2 Å apart, two up and two down.", "This is the lowest state found from nine collinear starts. The list's distances and energies, per U, are from rougher runs with fewer k-points, on the structure relaxed from parallel spins. With the full k-points, this state lies 29 meV per U below parallel spins. Relaxing the crystal in its magnetic order failed or led to another order, so its structure is not its own minimum. The list leaves out further states, from −4.5 up."]}}